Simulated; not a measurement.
{"formula": "TiCrAl6", "space_group": "P4/mmm", "property": "surface energy and work function", "of": {"face": "(0 0 1)", "terminations": ["CrAl, with 2 Al at 2.03 Å beneath it as cut", "2 Al, with TiAl at 2.12 Å beneath it as cut"]}, "method": {"name": "r²SCAN on a slab", "program": "dft", "known_error": "In our r²SCAN tests on four faces of Fe and Ni, work functions were 0.25 to 1.0 eV too low, and Fe's mean surface energy matched measurement; other magnets' are untested."}, "notes": ["The slab was started in the crystal's magnetic order, and no other was tried at the face.", "The surface stress is rough: in our test on one face of a metal, it went from 0.8 to 1.9 N/m with the mesh and the thickness.", "The moments are sizes, for each element's outermost atoms, however deep those lie. Each is within a sphere whose radius is about 0.4 of its atom's shortest bond, so a change in that bond at the face changes the value by that alone.", "The cut breaks 27.4 Al–Al (2.79 Å) and 27.4 Cr–Al (2.79 Å) bonds per nm², for the two new faces together.", "The slab's two sides differ, so its energy and stress are their means, and any pair of numbers is in the order of the terminations.", "The slab is bare and stoichiometric. A learned potential (PET-OMat) chose its cut and starting positions, from which r²SCAN relaxed it, with its middle held. A reconstruction may have been missed, and no other thickness was tried.", "The remaining notes are on the crystal's structure and ground state.", "r²SCAN puts the magnetic metals Cr, Fe and Co too low in energy beside many of their compounds, so one that has been made can seem unstable, most of all where that element is among its competing phases.", "r²SCAN can give a metal moments that are too large, or that the real one lacks, and can choose the wrong order."], "values": {"mean_surface_energy_J_per_m2": 1.75, "work_function_eV": [4.23, 4.23], "mean_tensile_surface_stress_averaged_over_directions_N_per_m": -0.6, "outer_atoms_move_out_from_slab_middle_A": [{"Cr": -0.07, "Al": -0.02}, {"Al": -0.09}], "moment_within_spheres_of_topmost_atoms_μB": [{"Cr": 3.46}, {"Cr": 2.63}], "their_moment_within_spheres_in_the_crystal_μB": [{"Cr": 2.68}, {"Cr": 2.68}]}, "structure": {"cell": {"a": 3.821, "c": 8.29}, "sites": [["Ti", "1a", 0, 0, 0], ["Cr", "1d", 0.5, 0.5, 0.5], ["Al", "1b", 0, 0, 0.5], ["Al", "1c", 0.5, 0.5, 0], ["Al", "4i", 0, 0.5, 0.2553]], "relaxed_in": "r²SCAN", "starting_structure": "a guess, made by putting other elements into another crystal's structure, and relaxing or resizing it with learned potentials", "slab": {"atoms": 16, "thickness_A": 16.6, "surface_cell": {"a": 3.82, "b": 3.82, "gamma": 90.0}}}, "ground_state": {"method": "r²SCAN", "program": "dft", "energy_above_hull_meV_per_atom": 9, "magnetic_order": "antiferromagnetic"}, "notes_on_the_results": {"notes": ["Another cut of this face gives 1.95 J/m², as the mean of its two sides."]}, "run_times": {"this_property": ["The learned potential PET-OMat, first guess at the structure, which DFT may not use (16 atoms): 6 s on 4 vCPUs (AMD EPYC).", "The learned potential PET-OMat, screening and relaxations of candidate slabs, 4 runs: from 23 s (at most 96 atoms, 1 face) to 2.3 min (at most 96 atoms, 11 faces) on 16 vCPUs (AMD EPYC), summing to 4.1 min.", "r²SCAN relaxation in a fixed cell, 4 runs (spin-polarised, cell with vacuum): from 21 s (16 atoms, 100 k-points, 5 steps) to 4.8 min (48 atoms, 30 k-points, 5 steps) on 16 vCPUs (Intel Xeon), summing to 8.6 min.", "r²SCAN single point, 7 runs (spin-polarised): from 9 s (16 atoms, 225 k-points, cell with vacuum) to 3.8 min (80 atoms, 30 k-points, cell with vacuum) on 16 vCPUs, summing to 8.1 min.", "Together these used 5.5 vCPU-hours.", "These runs were for 4 cuts of its faces together."]}}